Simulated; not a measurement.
{"formula": "ScInTe3", "space_group": "Cmc2_1", "property": "point defect", "of": {"defect": "Mg on In's site"}, "method": {"name": "r²SCAN+rVV10 supercell at one k-point, searched from several starting structures in PBEsol, corrected for its size, and set against HSE06's band edges", "program": "VASP 6.6.1, with our DFT code for the band edges and the permittivity, and pydefect 0.10.1 for the correction", "known_error": "Twenty-four acceptors' levels were 0.26 eV from measured ones on average, and mostly too deep; formation energies were 0.5 eV off for Schottky and Frenkel pairs, nearly all in halides, and a like calculation of neutral oxygen vacancies was 0.8 eV off."}, "notes": ["Charges from +1 to −1 were calculated, in a supercell of 50 atoms whose images lie 11.1 Å apart. There, at one mean-value k-point, away from Γ, VASP relaxed eight defect structures with PBEsol, and then, with r²SCAN+rVV10, the best at each charge that the defect held. A relaxation stops, often at its first step in the second functional, once it is predicted to gain under 4 meV more in the first or 8 meV in the second, and that gain is counted. One that runs out of steps may have up to 50 meV left. The size correction (after Kumagai and Oba) uses a static permittivity of 9.3 to 18.2 by axis.", "Only the nearest neighbours are listed, so longer bonds may be left out.", "The remaining notes are on the crystal's structure and ground state.", "Without spin–orbit coupling, a narrow gap in r²SCAN+rVV10 of a compound of Sb, Te, Hg or Tl can be too wide as well as too narrow.", "With spin–orbit coupling a gap in r²SCAN+rVV10 is usually too narrow, so it needn't be nearer the real one than the gap without."], "values": {"host_band_gap_eV": 1.16, "stable_charges": [0, -1], "transition_levels": [{"charges": "0/-1", "above_valence_band_eV": 0.03, "below_conduction_band_eV": 1.13, "kind": "shallow acceptor"}], "formation_energy_with_fermi_level_at_valence_band_top_eV": {"0": 0.85, "-1": 0.88}, "formation_energy_with_fermi_level_in_mid_gap_eV": 0.3, "growth_for_these_energies": {"favours_the_defect": "most", "chemical_potentials_from_elements_at_0_K_eV": {"Mg": -2.13, "In": -1.03}, "in_equilibrium_with": ["the phases into which the crystal would decompose, in its place", "solid In₂Te₃ from our own calculations", "solid In₂Te₅ from the Materials Project", "solid MgIn₂Te₄ from the Materials Project"]}}, "structure": {"cell": {"a": 4.281, "b": 21.829, "c": 7.065}, "sites": [["Sc", "4a", 0, 0.1675, 0], ["In", "4a", 0, 0.3809, 0.0804], ["Te", "4a", 0, 0.0582, 0.7542], ["Te", "4a", 0, 0.2683, 0.2816], ["Te", "4a", 0, 0.3964, 0.695]], "relaxed_in": "r²SCAN+rVV10", "starting_structure": "a calculated one from the Alexandria database"}, "ground_state": {"method": "r²SCAN+rVV10", "program": "our DFT code", "energy_above_hull_meV_per_atom": 18, "magnetic_order": "none"}, "notes_on_the_results": {"notes": ["Aligned by the mean electrostatic potential, HSE06's valence-band top lies 0.19 eV below r²SCAN+rVV10's, and its conduction-band bottom 0.23 eV above r²SCAN+rVV10's, whose gap is 0.74 eV with the supercell's settings. These values leave out spin–orbit coupling, which narrows the ground state's gap by 0.27 eV. Unless it is said below, a deep level stays put while those edges move, so its depth changes by that edge's shift.", "The level (0/−1) is shallow: no deeper state of its hole was found by a search that began in PBEsol, and a hydrogen-like model with a calculated band mass of 0.44 free-electron masses binds it by roughly 0.029 eV.", "At a charge of −1, it has 4 Te at 2.72 to 2.81 Å, where In had 4 Te at 2.74 to 2.84 Å.", "These energies put the crystal 18 meV per atom above its competing phases of other formulas, which is within the functional's error, so it is taken as level with them, which narrows the chemical potentials' range or fixes them.", "With the Fermi level less than 0.28 eV below the conduction-band bottom its energy is below zero, so it would form until it had pushed the Fermi level back."]}, "run_times": {"this_property": ["Our DFT code, r²SCAN single point, 2 runs (10 atoms): 9 s (36 k-points) and 17 s (120 k-points) on 4 vCPUs (AMD EPYC 9R45).", "Our DFT code, r²SCAN single point with band energies (10 atoms, 60 k-points, bands at 103 k-points): 14 s on 16 vCPUs (AMD EPYC).", "Our DFT code, r²SCAN single point with band energies, 2 runs (10 atoms): 17 s (60 k-points, bands at 16 k-points) and 19 s (80 k-points, bands at 4 k-points) on 4 vCPUs.", "Our DFT code, HSE06 single point (10 atoms, 80 k-points): 1.8 min on 32 vCPUs (AMD EPYC).", "Our DFT code, r²SCAN DFPT Γ-point phonons, permittivity and Born charges with their ground state (10 atoms, 60 k-points, 240-point k-mesh for the density and further k-points of its own for the field's response): 16 min on 4 vCPUs (Intel Xeon Platinum 8488C).", "pydefect, finite-size charge corrections, 7 runs: 2 s each on 4 vCPUs (AMD EPYC), summing to 14 s.", "Its runs, timed or not, include those on the perfect crystal, and any on an element, but not those behind its hull of competing phases."]}}